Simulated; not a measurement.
{"formula": "Sc3MoO6", "space_group": "R-3", "property": "effective masses", "method": {"name": "r²SCAN+U without spin–orbit coupling or phonons, as the bare bands' conductivity masses, averaged over each edge's carriers at 300 K", "program": "Our DFT code and BoltzTraP2 26.3.1"}, "notes": ["A carrier's mass is the harmonic mean over directions.", "The distance to the next band is the least at one k-point, among the states within 0.1 eV of the edge.", "The moments are held in their order, which a real crystal may have lost at 300 K. Another order, even of nearly the same energy, can halve or double a heavy mass.", "Values are capped at 50 mₑ. A heavier mass is only rough, and the interpolation's noise can make it far too light.", "These masses can depend strongly on the U, and with the same U two codes differed by a quarter in one of our tests. Real carriers in such a crystal may hop as small polarons, which are left out.", "The remaining notes are on the crystal's structure and ground state.", "The gap in r²SCAN+U may be too narrow, but a U on Mo or W can also open a gap in a crystal that is really a metal.", "r²SCAN+U can choose the wrong magnetic order, or give one to a crystal that really has none.", "In r²SCAN+U, our DFT code puts Mo₂O₃, of which our lists have no measured sample, 0.2 eV per Mo below a mixture of Mo and MoO₂, while VASP, whose U acts on differently defined d orbitals, puts it 0.1 above. So the energy of a reaction in which trivalent Mo changes its valence is unsure by a few tenths of an eV per Mo, which can bear on the energy above the hull."], "caution": "Some of these results are doubtful; see the notes after them.", "structure": {"cell": {"a": 8.915, "c": 10.51}, "sites": [["Sc", "18f", 0.0403, 0.2658, 0.2083], ["Mo", "3a", 0, 0, 0], ["Mo", "3b", 0, 0, 0.5], ["O", "18f", 0.0213, 0.218, 0.4005], ["O", "18f", 0.0272, 0.1875, 0.8674]], "relaxed_in": "r²SCAN+U (U = 2.7 eV on Mo)", "starting_structure": "a calculated one from the Alexandria database"}, "values": {"electron_mass_mₑ": 2.5, "electron_masses_by_direction_mₑ": {"in the ab plane": 2.9, "along c": 2.1}, "electron_density_of_states_mass_mₑ": 3.8, "effective_density_of_conduction_states_at_300_K_per_cm3": 1.8e+20, "distance_to_the_next_conduction_band_of_its_spin_eV": 0.0, "hole_mass_mₑ": "over 50", "hole_masses_by_direction_mₑ": {"in the ab plane": "over 50", "along c": "over 50"}, "hole_density_of_states_mass_mₑ": 22, "effective_density_of_valence_states_at_300_K_per_cm3": 2.6e+21, "distance_to_the_next_valence_band_of_its_spin_eV": 0.13}, "ground_state": {"method": "r²SCAN+U", "program": "our DFT code", "energy_above_hull_meV_per_atom": 18, "magnetic_order": "antiferromagnetic"}, "notes_on_the_results": {"notes": ["Two bands of one spin meet at the conduction bottom.", "Holes: 330 mₑ in the ab plane and 110 along c, with a harmonic mean of 200. Their density-of-states mass, with all bands and valleys, is 21.9 mₑ. At the edge's own wavevector, the next band of its spin lies 0.14 eV lower. Among the states within 0.1 eV of the edge, that vertical distance falls to about 0.13 eV.", "The magnetic cell is twice as large as the crystal's primitive cell. That folds the bands, so the next band can be the same one, brought from another wavevector."], "on_the_method": {"known_error": "We have no test on magnets or on bands as narrow as its holes', whose masses depend strongly on the functional and the U, and whose real carriers often hop as small polarons."}}, "run_times": {"this_property": ["Our DFT code, r²SCAN+U single point with band energies, 5 runs (40 atoms, 108 k-points, spin-polarised): from 1.8 min (bands at 28 k-points) to 15 min (bands at 320 k-points) on 16 vCPUs, summing to 40 min.", "BoltzTraP2, band interpolation and Boltzmann transport (40 atoms, 24 bands, 199 irreducible k-points): 6 s on 4 vCPUs (AMD EPYC).", "Together these used 11 vCPU-hours."]}}